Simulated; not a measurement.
{"formula": "GaNb3(PO4)6", "space_group": "R3", "property": "spin–orbit splittings at the band edges", "method": {"name": "r²SCAN with spin–orbit coupling", "program": "dft", "known_error": "In our tests on 11 semiconductors with no atom heavier than tellurium, r²SCAN's split-off energies were typically 5% under the measured ones (in Carrier and Wei, arXiv:cond-mat/0403409), while its gaps are usually too narrow, and its spin splittings have had only one test against measurement (Sakano et al., arXiv:1205.3005)."}, "notes": ["The bands, and so the gap, were made self-consistent with spin–orbit coupling, with no atom moved.", "Coordinates of k are in the reciprocal axes of the conventional cell.", "The remaining notes are on the crystal's structure and ground state.", "In a wide-gap oxide of Ti, V, Nb, Ta, Mo or W, the gap in r²SCAN is typically 0 to 15% below the measured edge of absorption, by our tests."], "values": {"r²SCAN_gap_without_the_coupling_eV": 3.49, "r²SCAN_gap_with_the_coupling_eV": 3.48, "valence_top_at": "near k = (0, 0, 0.13)", "conduction_bottom_at": "zone-boundary point k = (0, 0, 1.5)", "valence_spin_splitting_meV": 8, "valence_spin_splitting_coefficient_α_eV_Å": 0.12, "conduction_spin_splitting_meV": 0, "conduction_spin_splitting_coefficient_α_eV_Å": 0.05}, "structure": {"cell": {"a": 8.607, "c": 22.185}, "sites": [["Ga", "3a", 0, 0, 0.0011], ["Nb", "3a", 0, 0, 0.2181], ["Nb", "3a", 0, 0, 0.4997], ["Nb", "3a", 0, 0, 0.7156], ["P", "9b", 0.0045, 0.726, 0.1054], ["P", "9b", 0.0101, 0.2917, 0.6089], ["O", "9b", 0.0127, 0.1936, 0.2665], ["O", "9b", 0.0191, 0.1938, 0.552], ["O", "9b", 0.0463, 0.8364, 0.7629], ["O", "9b", 0.0541, 0.8468, 0.052], ["O", "9b", 0.1551, 0.682, 0.117], ["O", "9b", 0.1614, 0.6882, 0.8304], ["O", "9b", 0.1718, 0.465, 0.3292], ["O", "9b", 0.182, 0.4631, 0.6169]], "relaxed_in": "r²SCAN", "starting_structure": "a guess, made by putting other elements into another crystal's structure, and relaxing or resizing it with learned potentials"}, "ground_state": {"method": "r²SCAN", "program": "dft", "energy_above_hull_meV_per_atom": 0, "magnetic_order": "none"}, "notes_on_the_results": {"notes": ["Without the coupling, neither edge is a threefold level that lies clear of the other bands, so no split-off energy is given.", "Spins at the valence edge: the band's two branches lie 8.5 meV apart. The edge lies 0.035 Å⁻¹ from Γ, where time reversal makes them meet, and 2.5 meV higher than the band there. Near Γ they part by 2αk, with a linear coefficient α of 0.12 eV Å along [0 0 1] and next to nothing across it. The spins keep mostly to one axis, along [0 0 1]. Their component along it makes up 100% of their squared length, with each direction of k weighted by its splitting squared. Rashba's pattern makes up 0% of the spins' squared length, with the same weights.", "Spins at the conduction edge: the band's two branches lie within 1 meV of each other. Near the zone-boundary point k = (0, 0, 1.5) they part by 2αk, with a linear coefficient α of 0.05 eV Å across [0 0 1] and next to nothing along it. The spins point towards the point or away from it, in a radial pattern. Their component along any one axis makes up at most 49% of their squared length, with each direction of k weighted by its splitting squared. Rashba's pattern makes up 3% of the spins' squared length, with the same weights."]}, "run_times": {"this_property": ["r²SCAN+SOC single point with band energies (34 atoms, 25 k-points, with a search for the band edges over many further k-points): 74 s on 16 vCPUs (AMD EPYC)."]}}